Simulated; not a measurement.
{"series": "on Si(111), with one OH on each top Si atom: MMe₃ binds at O–H and loses Me as CH₄", "what_changes": "the central atom M", "about": "These values are gathered from the members' own records, and the series may have further members that aren't given here. A pair of members is compared in the methods that have both. The methods disagree on it if two put it in opposite orders, each by more than any stated margin, and it's otherwise too close to tell if one is within that margin. Signs are counted likewise. A percentage is null where the mean size is within the margin. Agreement between methods doesn't show that they're right.", "quantities": [{"quantity": "the barrier from the lowest earlier minimum on the surface to the saddle, in eV", "methods_and_checks": ["Plane-wave PAW DFT on slabs in VASP 6.6.1, with no zero-point terms. A learned potential proposed the structures, r²SCAN+rVV10 converged them, and any other method is a single point on those. This sort of step missed our check against measurements. Against 4 measured apparent activation energies, of silanes with silica's OH and of water with Al–CH₃, with zero-point terms added, r²SCAN+rVV10 was off by 0.27 eV on average (31% of their mean size), and too low in 2. On the same structures the error was 0.26 eV (30%) in HSE06-D3(BJ), 0.28 eV (33%) in rev-vdW-DF2, 0.48 eV (56%) in RPBE. Of 5 differences over 0.3 eV between those cases, r²SCAN+rVV10 had the right sign in 3, and was off by 0.45 eV (55%) on average. One reference was measured in supercritical CO₂, and one is our slope through two measured rates. No barrier of a metal precursor, or on a nitride, was checked. As a rough test of energies, one molecule's ligand exchanges in r²SCAN+rVV10 released this share of a whole cycle's measured heat, which includes the film's condensation: 72% for Al₂O₃. These checks, and any counts of repeated searches, are from calculations in our DFT code, another code. On our DFT code's structures for 81 cases, VASP's barriers and energies differed from that code's by a mean 0.016 eV in r²SCAN+rVV10 (1.4% of their mean size), by 0.009 eV or less in HSE06-D3(BJ) and RPBE (under 1%), and by 0.031 eV in rev-vdW-DF2 (3%). In the 38 quickest of 64 cases that were repeated whole, r²SCAN+rVV10's values differed by a median 0.013 eV (1%). But three of those searches ended with another path or site, and had values up to fourfold, or 1.5 eV, apart. RPBE has no dispersion term, so can put a state that dispersion binds, as it does a large adsorbed molecule, far too high. The methods' agreement is therefore also counted without it. A value “on a cluster” is a hybrid's on the slab, corrected to the named method on a cluster that is cut from it, and so isn't independent of that hybrid's."], "members": [{"member": "Al (monomer)", "note": "Its own record lists a doubt.", "r²SCAN+rVV10": 0.48, "CCSD(T) on a cluster": 0.61, "HSE06-D3(BJ)": 0.46, "rev-vdW-DF2": 0.47, "RPBE": 0.3, "ωB97M-V on a cluster": 0.61}, {"member": "In", "r²SCAN+rVV10": 0.61, "HSE06-D3(BJ)": 0.67, "rev-vdW-DF2": 0.58, "RPBE": 0.61, "ωB97M-V on a cluster": 0.78}], "agreement": {"margin": 0.03, "all methods but CCSD(T) on a cluster and RPBE and ωB97M-V on a cluster": {"on_each_member's_sign": {"agree": 2, "disagree": 0}, "on_each_pair's_order": {"agree": 1, "disagree": 0}}, "all methods": {"on_each_member's_sign": {"agree": 2, "disagree": 0}, "on_each_pair's_order": {"agree": 1, "disagree": 0}}, "HSE06-D3(BJ) against r²SCAN+rVV10": {"on_each_member's_sign": {"agree": 2, "disagree": 0}, "on_each_pair's_order": {"agree": 1, "disagree": 0}, "mean_difference": 0.02, "mean_absolute_difference_as_percent_of_the_mean_size": 7.3, "mean_absolute_difference_in_changes_between_members_as_percent_of_their_mean_size": 61.5}, "rev-vdW-DF2 against r²SCAN+rVV10": {"on_each_member's_sign": {"agree": 2, "disagree": 0}, "on_each_pair's_order": {"agree": 1, "disagree": 0}, "mean_difference": -0.02, "mean_absolute_difference_as_percent_of_the_mean_size": 3.7, "mean_absolute_difference_in_changes_between_members_as_percent_of_their_mean_size": 15.4}, "RPBE against r²SCAN+rVV10": {"on_each_member's_sign": {"agree": 2, "disagree": 0}, "on_each_pair's_order": {"agree": 1, "disagree": 0}, "mean_difference": -0.09, "mean_absolute_difference_as_percent_of_the_mean_size": 16.5, "mean_absolute_difference_in_changes_between_members_as_percent_of_their_mean_size": 138.5}, "ωB97M-V on a cluster against r²SCAN+rVV10": {"on_each_member's_sign": {"agree": 2, "disagree": 0}, "on_each_pair's_order": {"agree": 1, "disagree": 0}, "mean_difference": 0.15, "mean_absolute_difference_as_percent_of_the_mean_size": 27.5, "mean_absolute_difference_in_changes_between_members_as_percent_of_their_mean_size": 30.8}}}, {"quantity": "the largest rise on the whole way from the reactants to the products, any desorption included, in eV", "methods_and_checks": ["Plane-wave PAW DFT on slabs in VASP 6.6.1, with no zero-point terms. A learned potential proposed the structures, r²SCAN+rVV10 converged them, and any other method is a single point on those. This sort of step missed our check against measurements. Against 4 measured apparent activation energies, of silanes with silica's OH and of water with Al–CH₃, with zero-point terms added, r²SCAN+rVV10 was off by 0.27 eV on average (31% of their mean size), and too low in 2. On the same structures the error was 0.26 eV (30%) in HSE06-D3(BJ), 0.28 eV (33%) in rev-vdW-DF2, 0.48 eV (56%) in RPBE. Of 5 differences over 0.3 eV between those cases, r²SCAN+rVV10 had the right sign in 3, and was off by 0.45 eV (55%) on average. One reference was measured in supercritical CO₂, and one is our slope through two measured rates. No barrier of a metal precursor, or on a nitride, was checked. As a rough test of energies, one molecule's ligand exchanges in r²SCAN+rVV10 released this share of a whole cycle's measured heat, which includes the film's condensation: 72% for Al₂O₃. These checks, and any counts of repeated searches, are from calculations in our DFT code, another code. On our DFT code's structures for 81 cases, VASP's barriers and energies differed from that code's by a mean 0.016 eV in r²SCAN+rVV10 (1.4% of their mean size), by 0.009 eV or less in HSE06-D3(BJ) and RPBE (under 1%), and by 0.031 eV in rev-vdW-DF2 (3%). In the 38 quickest of 64 cases that were repeated whole, r²SCAN+rVV10's values differed by a median 0.013 eV (1%). But three of those searches ended with another path or site, and had values up to fourfold, or 1.5 eV, apart. RPBE has no dispersion term, so can put a state that dispersion binds, as it does a large adsorbed molecule, far too high. The methods' agreement is therefore also counted without it. A value “on a cluster” is a hybrid's on the slab, corrected to the named method on a cluster that is cut from it, and so isn't independent of that hybrid's."], "members": [{"member": "Al (monomer)", "note": "Its own record lists a doubt.", "r²SCAN+rVV10": 0.48, "CCSD(T) on a cluster": 0.61, "HSE06-D3(BJ)": 0.46, "rev-vdW-DF2": 0.47, "RPBE": 0.3, "ωB97M-V on a cluster": 0.61}, {"member": "In", "r²SCAN+rVV10": 0.61, "HSE06-D3(BJ)": 0.67, "rev-vdW-DF2": 0.58, "RPBE": 0.75, "ωB97M-V on a cluster": 0.78}], "agreement": {"margin": 0.03, "all methods but CCSD(T) on a cluster and RPBE and ωB97M-V on a cluster": {"on_each_member's_sign": {"agree": 2, "disagree": 0}, "on_each_pair's_order": {"agree": 1, "disagree": 0}}, "all methods": {"on_each_member's_sign": {"agree": 2, "disagree": 0}, "on_each_pair's_order": {"agree": 1, "disagree": 0}}, "HSE06-D3(BJ) against r²SCAN+rVV10": {"on_each_member's_sign": {"agree": 2, "disagree": 0}, "on_each_pair's_order": {"agree": 1, "disagree": 0}, "mean_difference": 0.02, "mean_absolute_difference_as_percent_of_the_mean_size": 7.3, "mean_absolute_difference_in_changes_between_members_as_percent_of_their_mean_size": 61.5}, "rev-vdW-DF2 against r²SCAN+rVV10": {"on_each_member's_sign": {"agree": 2, "disagree": 0}, "on_each_pair's_order": {"agree": 1, "disagree": 0}, "mean_difference": -0.02, "mean_absolute_difference_as_percent_of_the_mean_size": 3.7, "mean_absolute_difference_in_changes_between_members_as_percent_of_their_mean_size": 15.4}, "RPBE against r²SCAN+rVV10": {"on_each_member's_sign": {"agree": 2, "disagree": 0}, "on_each_pair's_order": {"agree": 1, "disagree": 0}, "mean_difference": -0.02, "mean_absolute_difference_as_percent_of_the_mean_size": 29.4, "mean_absolute_difference_in_changes_between_members_as_percent_of_their_mean_size": 246.2}, "ωB97M-V on a cluster against r²SCAN+rVV10": {"on_each_member's_sign": {"agree": 2, "disagree": 0}, "on_each_pair's_order": {"agree": 1, "disagree": 0}, "mean_difference": 0.15, "mean_absolute_difference_as_percent_of_the_mean_size": 27.5, "mean_absolute_difference_in_changes_between_members_as_percent_of_their_mean_size": 30.8}}}, {"quantity": "the saddle's energy from the gas, in eV", "methods_and_checks": ["Plane-wave PAW DFT on slabs in VASP 6.6.1, with no zero-point terms. A learned potential proposed the structures, r²SCAN+rVV10 converged them, and any other method is a single point on those. This sort of step missed our check against measurements. Against 4 measured apparent activation energies, of silanes with silica's OH and of water with Al–CH₃, with zero-point terms added, r²SCAN+rVV10 was off by 0.27 eV on average (31% of their mean size), and too low in 2. On the same structures the error was 0.26 eV (30%) in HSE06-D3(BJ), 0.28 eV (33%) in rev-vdW-DF2, 0.48 eV (56%) in RPBE. Of 5 differences over 0.3 eV between those cases, r²SCAN+rVV10 had the right sign in 3, and was off by 0.45 eV (55%) on average. One reference was measured in supercritical CO₂, and one is our slope through two measured rates. No barrier of a metal precursor, or on a nitride, was checked. As a rough test of energies, one molecule's ligand exchanges in r²SCAN+rVV10 released this share of a whole cycle's measured heat, which includes the film's condensation: 72% for Al₂O₃. These checks, and any counts of repeated searches, are from calculations in our DFT code, another code. On our DFT code's structures for 81 cases, VASP's barriers and energies differed from that code's by a mean 0.016 eV in r²SCAN+rVV10 (1.4% of their mean size), by 0.009 eV or less in HSE06-D3(BJ) and RPBE (under 1%), and by 0.031 eV in rev-vdW-DF2 (3%). In the 38 quickest of 64 cases that were repeated whole, r²SCAN+rVV10's values differed by a median 0.013 eV (1%). But three of those searches ended with another path or site, and had values up to fourfold, or 1.5 eV, apart. RPBE has no dispersion term, so can put a state that dispersion binds, as it does a large adsorbed molecule, far too high. The methods' agreement is therefore also counted without it. A value “on a cluster” is a hybrid's on the slab, corrected to the named method on a cluster that is cut from it, and so isn't independent of that hybrid's."], "members": [{"member": "Al (monomer)", "note": "Its own record lists a doubt.", "r²SCAN+rVV10": -0.73, "CCSD(T) on a cluster": -0.56, "HSE06-D3(BJ)": -0.68, "rev-vdW-DF2": -0.62, "RPBE": 0.3, "ωB97M-V on a cluster": -0.55}, {"member": "In", "r²SCAN+rVV10": -0.23, "HSE06-D3(BJ)": -0.18, "rev-vdW-DF2": -0.15, "RPBE": 0.75, "ωB97M-V on a cluster": -0.07}], "agreement": {"margin": 0.03, "all methods but CCSD(T) on a cluster and RPBE and ωB97M-V on a cluster": {"on_each_member's_sign": {"agree": 2, "disagree": 0}, "on_each_pair's_order": {"agree": 1, "disagree": 0}}, "all methods": {"on_each_member's_sign": {"agree": 0, "disagree": 2}, "on_each_pair's_order": {"agree": 1, "disagree": 0}}, "HSE06-D3(BJ) against r²SCAN+rVV10": {"on_each_member's_sign": {"agree": 2, "disagree": 0}, "on_each_pair's_order": {"agree": 1, "disagree": 0}, "mean_difference": 0.05, "mean_absolute_difference_as_percent_of_the_mean_size": 10.4, "mean_absolute_difference_in_changes_between_members_as_percent_of_their_mean_size": 0.0}, "rev-vdW-DF2 against r²SCAN+rVV10": {"on_each_member's_sign": {"agree": 2, "disagree": 0}, "on_each_pair's_order": {"agree": 1, "disagree": 0}, "mean_difference": 0.095, "mean_absolute_difference_as_percent_of_the_mean_size": 19.8, "mean_absolute_difference_in_changes_between_members_as_percent_of_their_mean_size": 6.0}, "RPBE against r²SCAN+rVV10": {"on_each_member's_sign": {"agree": 0, "disagree": 2}, "on_each_pair's_order": {"agree": 1, "disagree": 0}, "mean_difference": 1.0, "mean_absolute_difference_as_percent_of_the_mean_size": 209.4, "mean_absolute_difference_in_changes_between_members_as_percent_of_their_mean_size": 10.0}, "ωB97M-V on a cluster against r²SCAN+rVV10": {"on_each_member's_sign": {"agree": 2, "disagree": 0}, "on_each_pair's_order": {"agree": 1, "disagree": 0}, "mean_difference": 0.17, "mean_absolute_difference_as_percent_of_the_mean_size": 35.4, "mean_absolute_difference_in_changes_between_members_as_percent_of_their_mean_size": 4.0}}}, {"quantity": "the adsorption energy, in eV", "methods_and_checks": ["Plane-wave PAW DFT on slabs in VASP 6.6.1, with no zero-point terms. A learned potential proposed the structures, r²SCAN+rVV10 converged them, and any other method is a single point on those. This sort of step missed our check against measurements. Against 4 measured apparent activation energies, of silanes with silica's OH and of water with Al–CH₃, with zero-point terms added, r²SCAN+rVV10 was off by 0.27 eV on average (31% of their mean size), and too low in 2. On the same structures the error was 0.26 eV (30%) in HSE06-D3(BJ), 0.28 eV (33%) in rev-vdW-DF2, 0.48 eV (56%) in RPBE. Of 5 differences over 0.3 eV between those cases, r²SCAN+rVV10 had the right sign in 3, and was off by 0.45 eV (55%) on average. One reference was measured in supercritical CO₂, and one is our slope through two measured rates. No barrier of a metal precursor, or on a nitride, was checked. As a rough test of energies, one molecule's ligand exchanges in r²SCAN+rVV10 released this share of a whole cycle's measured heat, which includes the film's condensation: 72% for Al₂O₃. These checks, and any counts of repeated searches, are from calculations in our DFT code, another code. On our DFT code's structures for 81 cases, VASP's barriers and energies differed from that code's by a mean 0.016 eV in r²SCAN+rVV10 (1.4% of their mean size), by 0.009 eV or less in HSE06-D3(BJ) and RPBE (under 1%), and by 0.031 eV in rev-vdW-DF2 (3%). In the 38 quickest of 64 cases that were repeated whole, r²SCAN+rVV10's values differed by a median 0.013 eV (1%). But three of those searches ended with another path or site, and had values up to fourfold, or 1.5 eV, apart. RPBE has no dispersion term, so can put a state that dispersion binds, as it does a large adsorbed molecule, far too high. The methods' agreement is therefore also counted without it. A value “on a cluster” is a hybrid's on the slab, corrected to the named method on a cluster that is cut from it, and so isn't independent of that hybrid's."], "members": [{"member": "Al (monomer)", "note": "Its own record lists a doubt.", "r²SCAN+rVV10": -1.2, "CCSD(T) on a cluster": -1.17, "HSE06-D3(BJ)": -1.14, "rev-vdW-DF2": -1.09, "RPBE": 0.01, "ωB97M-V on a cluster": -1.16}, {"member": "In", "r²SCAN+rVV10": -0.84, "HSE06-D3(BJ)": -0.85, "rev-vdW-DF2": -0.73, "RPBE": 0.14, "ωB97M-V on a cluster": -0.85}], "agreement": {"margin": 0.03, "all methods but CCSD(T) on a cluster and RPBE and ωB97M-V on a cluster": {"on_each_member's_sign": {"agree": 2, "disagree": 0}, "on_each_pair's_order": {"agree": 1, "disagree": 0}}, "all methods": {"on_each_member's_sign": {"agree": 0, "disagree": 1, "too_close_to_tell": 1}, "on_each_pair's_order": {"agree": 1, "disagree": 0}}, "HSE06-D3(BJ) against r²SCAN+rVV10": {"on_each_member's_sign": {"agree": 2, "disagree": 0}, "on_each_pair's_order": {"agree": 1, "disagree": 0}, "mean_difference": 0.025, "mean_absolute_difference_as_percent_of_the_mean_size": 3.4, "mean_absolute_difference_in_changes_between_members_as_percent_of_their_mean_size": 19.4}, "rev-vdW-DF2 against r²SCAN+rVV10": {"on_each_member's_sign": {"agree": 2, "disagree": 0}, "on_each_pair's_order": {"agree": 1, "disagree": 0}, "mean_difference": 0.11, "mean_absolute_difference_as_percent_of_the_mean_size": 10.8, "mean_absolute_difference_in_changes_between_members_as_percent_of_their_mean_size": 0.0}, "RPBE against r²SCAN+rVV10": {"on_each_member's_sign": {"agree": 0, "disagree": 1, "too_close_to_tell": 1}, "on_each_pair's_order": {"agree": 1, "disagree": 0}, "mean_difference": 1.09, "mean_absolute_difference_as_percent_of_the_mean_size": 107.4, "mean_absolute_difference_in_changes_between_members_as_percent_of_their_mean_size": 63.9}, "ωB97M-V on a cluster against r²SCAN+rVV10": {"on_each_member's_sign": {"agree": 2, "disagree": 0}, "on_each_pair's_order": {"agree": 1, "disagree": 0}, "mean_difference": 0.015, "mean_absolute_difference_as_percent_of_the_mean_size": 2.5, "mean_absolute_difference_in_changes_between_members_as_percent_of_their_mean_size": 13.9}}}, {"quantity": "the reaction energy, in eV", "methods_and_checks": ["Plane-wave PAW DFT on slabs in VASP 6.6.1, with no zero-point terms. A learned potential proposed the structures, r²SCAN+rVV10 converged them, and any other method is a single point on those. This sort of step missed our check against measurements. Against 4 measured apparent activation energies, of silanes with silica's OH and of water with Al–CH₃, with zero-point terms added, r²SCAN+rVV10 was off by 0.27 eV on average (31% of their mean size), and too low in 2. On the same structures the error was 0.26 eV (30%) in HSE06-D3(BJ), 0.28 eV (33%) in rev-vdW-DF2, 0.48 eV (56%) in RPBE. Of 5 differences over 0.3 eV between those cases, r²SCAN+rVV10 had the right sign in 3, and was off by 0.45 eV (55%) on average. One reference was measured in supercritical CO₂, and one is our slope through two measured rates. No barrier of a metal precursor, or on a nitride, was checked. As a rough test of energies, one molecule's ligand exchanges in r²SCAN+rVV10 released this share of a whole cycle's measured heat, which includes the film's condensation: 72% for Al₂O₃. These checks, and any counts of repeated searches, are from calculations in our DFT code, another code. On our DFT code's structures for 81 cases, VASP's barriers and energies differed from that code's by a mean 0.016 eV in r²SCAN+rVV10 (1.4% of their mean size), by 0.009 eV or less in HSE06-D3(BJ) and RPBE (under 1%), and by 0.031 eV in rev-vdW-DF2 (3%). In the 38 quickest of 64 cases that were repeated whole, r²SCAN+rVV10's values differed by a median 0.013 eV (1%). But three of those searches ended with another path or site, and had values up to fourfold, or 1.5 eV, apart. RPBE has no dispersion term, so can put a state that dispersion binds, as it does a large adsorbed molecule, far too high. The methods' agreement is therefore also counted without it. A value “on a cluster” is a hybrid's on the slab, corrected to the named method on a cluster that is cut from it, and so isn't independent of that hybrid's."], "members": [{"member": "Al (monomer)", "note": "Its own record lists a doubt.", "r²SCAN+rVV10": -2.51, "HSE06-D3(BJ)": -2.39, "rev-vdW-DF2": -2.35, "RPBE": -1.61}, {"member": "In", "r²SCAN+rVV10": -1.61, "HSE06-D3(BJ)": -1.53, "rev-vdW-DF2": -1.48, "RPBE": -0.85, "ωB97M-V on a cluster": -1.59}], "agreement": {"margin": 0.03, "all methods but RPBE and ωB97M-V on a cluster": {"on_each_member's_sign": {"agree": 2, "disagree": 0}, "on_each_pair's_order": {"agree": 1, "disagree": 0}}, "all methods": {"on_each_member's_sign": {"agree": 2, "disagree": 0}, "on_each_pair's_order": {"agree": 1, "disagree": 0}}, "HSE06-D3(BJ) against r²SCAN+rVV10": {"on_each_member's_sign": {"agree": 2, "disagree": 0}, "on_each_pair's_order": {"agree": 1, "disagree": 0}, "mean_difference": 0.1, "mean_absolute_difference_as_percent_of_the_mean_size": 4.9, "mean_absolute_difference_in_changes_between_members_as_percent_of_their_mean_size": 4.4}, "rev-vdW-DF2 against r²SCAN+rVV10": {"on_each_member's_sign": {"agree": 2, "disagree": 0}, "on_each_pair's_order": {"agree": 1, "disagree": 0}, "mean_difference": 0.145, "mean_absolute_difference_as_percent_of_the_mean_size": 7.0, "mean_absolute_difference_in_changes_between_members_as_percent_of_their_mean_size": 3.3}, "RPBE against r²SCAN+rVV10": {"on_each_member's_sign": {"agree": 2, "disagree": 0}, "on_each_pair's_order": {"agree": 1, "disagree": 0}, "mean_difference": 0.83, "mean_absolute_difference_as_percent_of_the_mean_size": 40.3, "mean_absolute_difference_in_changes_between_members_as_percent_of_their_mean_size": 15.6}}}]}